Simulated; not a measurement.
{"formula": "Cs2CO3", "space_group": "Pnma", "property": "relaxed structure and formation energy", "method": {"name": "r²SCAN", "program": "dft", "known_error": "On oxides and halides in our tests, it missed measured formation enthalpies by 0.07 eV per atom and volumes by 1% on average. Its competing phases and elements may have used any of our builds. Put on one zero, their energies agreed within 0.13 meV per atom in nine of ten, but about one magnetic run in fifty ended in another state."}, "notes": ["A learned potential took the relaxation's first steps, and DFT finished it. No distortion of lower symmetry was looked for, except any that an order of spins or orbitals brings, so the crystal may be unstable against one.", "The hull is built from a list of measured and predicted phases of these elements, in the same method. Most of those were relaxed by a learned potential and then loosely by DFT, which in a few left the potential's cell as it was.", "A label such as Cs1 counts that element's sites, in the structure's order.", "The formation energy is relative to bcc Cs, graphite and O₂ molecules.", "The gap in r²SCAN is typically 20 to 30% too narrow, by our tests."], "caution": "Some of these results are doubtful; see the notes after them.", "values": {"formation_energy_eV_per_atom": -1.878, "energy_above_hull_meV_per_atom": 0, "cohesive_energy_eV_per_atom": 4.79, "band_gap_eV": 3.69, "gap_is_direct": true, "least_direct_gap_eV": 3.69, "density_g_per_cm3": 4.12, "volume_Å3_per_atom": 21.87, "magnetic_order": "none", "dimensions_of_bonding": 3, "is_polar": false, "nearest_neighbours_Å": {"C–O": 1.29, "Cs–O": 3.02}, "neighbours": {"Cs1": "6 O at 3.02 to 3.11 Å [CsO₆ octahedron, angles 80 to 113°]", "Cs2": "9 O (7 at 3.15 to 3.17 and 2 at 3.61 Å) and 4 C (1 at 3.23, 1 at 3.58 and 2 at 3.60 Å)", "C": "3 O (2 at 1.29 and 1 at 1.30 Å) and 1 Cs at 3.23 Å", "O1": "1 C at 1.30 Å and 5 Cs at 3.02 to 3.17 Å", "O2": "1 C at 1.29 Å and 5 Cs (4 at 3.04 to 3.16 and 1 at 3.61 Å)"}, "lowest_mixture_of_other_formulas": [{"formula": "Cs2C2O5", "space_group": "P2_1", "share_of_atoms": 0.75, "formation_energy_eV_per_atom": -1.755, "structure_is_from": "our own calculations"}, {"formula": "Cs2O", "space_group": "R-3m", "share_of_atoms": 0.25, "formation_energy_eV_per_atom": -1.115, "structure_is_from": "the Materials Project"}], "energy_above_that_mixture_meV_per_atom": -283}, "measured": ["Measured on Cs2CO3 (monoclinic, P21/c): density 4.24 g/cm³ (298 K).", "Measured on Cs2CO3 (P21/c): density 4.24 g/cm³.", "Measured on Cs2CO3 (P21/c): formation enthalpy -271.88 kcal/mol (298 K).", "Measured on Cs2CO3 (P21/c): formation enthalpy -1139.7 kJ/mol (298 K).", "Measured on Cs2CO3 (P21/c): formation enthalpy -1148 kJ/mol (298 K).", "Measured on Cs2CO3 (P21/c): volume 21.21 Å³/atom (diffraction)."], "structure": {"cell": {"a": 8.045, "b": 6.225, "c": 10.48}, "sites": [["Cs", "4c", 0.0167, 0.25, 0.2172], ["Cs", "4c", 0.1707, 0.25, 0.5846], ["C", "4c", 0.269, 0.25, 0.9182], ["O", "4c", 0.3109, 0.25, 0.0377], ["O", "8d", 0.2496, 0.5698, 0.3586]], "relaxed_in": "r²SCAN", "before_relaxation": {"source": "a calculated one from the Materials Cloud three-dimensional crystals database, as copied in the data set Massive Atomic Diversity", "space_group": "Pnma", "cell": {"a": 7.99, "b": 6.145, "c": 10.368}, "sites": [["Cs", "4c", 0.0154, 0.25, 0.2178], ["Cs", "4c", 0.1682, 0.25, 0.5838], ["C", "4c", 0.2694, 0.25, 0.917], ["O", "4c", 0.3083, 0.25, 0.039], ["O", "8d", 0.2477, 0.5667, 0.3562]]}}, "notes_on_the_results": {"notes": ["In a separate calculation of its elastic constants at 0 K, a strain lowered the structure's energy, so it came out mechanically unstable. These values are for it undistorted.", "Another structure of this formula, one from the Materials Project in space group P2_1/c, lies 4 meV per atom below the crystal, which counts as a tie, and its volume is about 3% smaller.", "The relaxed crystal is itself among the listed phases, one built by analogy with a form of Rb₂CO₃.", "No moments survive from a start with parallel spins.", "The band gap is direct, at Γ."]}, "run_times": {"relaxation_and_ground_state": ["The learned potential PET-MAD, first guess at the structure, which DFT may not use (24 atoms): 14 s on 4 vCPUs (AMD EPYC).", "r²SCAN single point (24 atoms, 24 k-points, spin-polarised): 20 s on 4 vCPUs (AMD EPYC).", "r²SCAN single point (24 atoms, 72 k-points): 9 s on 16 vCPUs (AMD EPYC).", "r²SCAN relaxation (24 atoms, 24 k-points, 6 steps): 14 s on 16 vCPUs (AMD EPYC).", "r²SCAN single point with band energies (24 atoms, 24 k-points, bands at 42 k-points): 14 s on 16 vCPUs (AMD EPYC).", "r²SCAN single point with band energies (24 atoms, 24 k-points, bands at 4 k-points): 19 s on 4 vCPUs (AMD EPYC).", "Together these used 13 vCPU-minutes."]}}